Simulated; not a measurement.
{"formula": "Sr2CaSn5", "space_group": "Cmcm", "property": "surface energy and work function", "of": {"face": "(0 0 1)", "terminations": ["Sn, with 2 Sr at 0.54 Å beneath it as cut", "CaSn3, with Sn at 2.15 Å beneath it as cut"]}, "method": {"name": "r²SCAN on a slab", "program": "dft", "known_error": "In our r²SCAN tests, work functions were 0.2 eV too low on average and up to 0.7 (37 faces of 16 crystals), and five elements' mean surface energies within 21% of measurement; compounds' are untested."}, "notes": ["The surface stress is rough: in our test on one face of a metal, it went from 0.8 to 1.9 N/m with the mesh and the thickness.", "The slab's two sides differ, so its energy and stress are their means, and any pair of numbers is in the order of the terminations.", "The slab is bare and stoichiometric. A learned potential (PET-OMat) chose its cut and starting positions, from which r²SCAN relaxed it, with its middle held. A reconstruction may have been missed, and no other thickness was tried.", "The values leave out spin–orbit coupling."], "structure": {"cell": {"a": 10.621, "b": 8.553, "c": 10.745}, "sites": [["Sr", "8e", 0.2018, 0, 0], ["Ca", "4c", 0, 0.3486, 0.25], ["Sn", "4c", 0, 0.959, 0.25], ["Sn", "8f", 0, 0.3174, 0.5499], ["Sn", "8g", 0.1988, 0.7107, 0.25]], "relaxed_in": "r²SCAN", "starting_structure": "a calculated one from the Materials Project", "slab": {"atoms": 16, "thickness_A": 10.7, "surface_cell": {"a": 6.82, "b": 6.82, "gamma": 102.3}}}, "values": {"mean_surface_energy_J_per_m2": 0.56, "work_function_eV": [3.52, 3.93], "mean_tensile_surface_stress_averaged_over_directions_N_per_m": 0.8, "outer_atoms_move_out_from_slab_middle_A": [{"Sn": -0.06}, {"Ca": 0.0, "Sn": {"least": 0.04, "greatest": 0.36}}]}, "ground_state": {"method": "r²SCAN", "program": "dft", "energy_above_hull_meV_per_atom": 36, "magnetic_order": "none"}, "notes_on_the_results": {"notes": ["Relaxing forms new Sn–Sn bonds of 3.12 Å in place of severed ones.", "The slab has a gap of 0.13 eV, at whose middle the Fermi level is taken.", "The cut breaks 13.2 Sr–Sn (3.40 to 3.65 Å), 6.6 Sn–Sn (3.02 to 3.20 Å) and 4.4 Ca–Sn (3.23 to 3.58 Å) bonds per nm², for the two new faces together.", "Another cut of this face gives 0.63 J/m², as the mean of its two sides."]}, "run_times": {"this_property": ["The learned potential PET-OMat, first guess at the structure, which DFT may not use (16 atoms): 10 s on 4 vCPUs (AMD EPYC).", "The learned potential PET-OMat, screening and relaxations of candidate slabs, 3 runs (at most 112 atoms): from 56 s (1 face) to 4.5 min (14 faces) on 16 vCPUs, summing to 6.7 min.", "r²SCAN relaxation in a fixed cell, 5 runs (cell with vacuum): from 32 s (16 atoms, 36 k-points, 5 steps) to 4.1 min (32 atoms, 24 k-points, 8 steps) on 16 vCPUs, summing to 9.4 min.", "r²SCAN single point, 8 runs: from 34 s (16 atoms, 64 k-points, cell with vacuum) to 2.4 min (32 atoms, 42 k-points, cell with vacuum) on 16 vCPUs, summing to 13 min.", "r²SCAN single point (16 atoms, 448 k-points): 60 s on 4 vCPUs (Intel Xeon 6975P-C).", "r²SCAN single point with band energies (16 atoms, 64 k-points, bands at 13 k-points, cell with vacuum): 55 s on 16 vCPUs (Intel Xeon).", "Together these used 8.0 vCPU-hours.", "These runs were for 5 cuts of its faces together."]}}